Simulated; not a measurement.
{"formula": "BaSrIrO4", "space_group": "I4mm", "property": "Mössbauer parameters", "of": {"nucleus": "193Ir"}, "method": {"name": "r²SCAN", "program": "dft", "known_error": "These runs use the DFT code's usual PAW data, as the ground state did."}, "notes": ["The hyperfine field rests on the calculated magnetic order, leaves out its orbital and dipolar parts, which can be as large, and isn't given as a value. It has hardly been tested at this nucleus, and may be several times off.", "Spin–orbit coupling is left out, which can move the gradients at and beside Ir. In our tests it moved some heavy elements' by next to nothing, and Bi's in Bi₂Se₃ by over half.", "The gradients are those of the magnetic state, whose order, uneven filling of the orbitals or slight distortion can give a site a gradient or an asymmetry that the structure's symmetry forbids.", "The gradient at Ir depends on how its open d shell is filled, which spin–orbit coupling, left out here, can change. In our tests on four salts of Fe with nearly degenerate d orbitals, the splittings were mostly 1.6 to 3 times too large.", "The remaining notes are on the crystal's structure and ground state.", "Without a U, r²SCAN can turn an insulating oxide or halide with moments into a metal.", "The magnetic orders were compared without spin–orbit coupling, which is strong on Ir, and can change which is lowest.", "r²SCAN can give a metal moments that are too large, or that the real one lacks, and can choose the wrong order."], "caution": "The crystal's structure or ground state is in some doubt; see the notes after the results.", "values": {"sites": {"Ir": {"isomer_shift_mm_per_s": -1.32, "quadrupole_splitting_mm_per_s": -2.25, "Vzz_1e21_V_per_m2": -14.6, "asymmetry": 0, "Vzz_axis": "along c (towards a neighbouring O)", "contact_hyperfine_field_T": null}}}, "structure": {"cell": {"a": 3.958, "c": 13.037}, "sites": [["Ba", "2a", 0, 0, 0], ["Sr", "2a", 0, 0, 0.2919], ["Ir", "2a", 0, 0, 0.6477], ["O", "2a", 0, 0, 0.4871], ["O", "2a", 0, 0, 0.8048], ["O", "4b", 0, 0.5, 0.1576]], "relaxed_in": "r²SCAN", "starting_structure": "a calculated one from the Alexandria database"}, "ground_state": {"method": "r²SCAN", "program": "dft", "energy_above_hull_meV_per_atom": 59, "magnetic_order": "ferromagnetic", "kind_of_order_is_decided_in_this_method": false}, "notes_on_the_results": {"notes": ["The parameters are for atoms at rest. Velocities are for the γ ray of 73 keV. The splitting has the sign of eQVzz, for the ground level's tabulated quadrupole moment Q of +751 mb (Stone, IAEA, INDC(NDS)-0833, 2021).", "At Ir the calculation gives a contact hyperfine field of −34.6 T, counted as positive along the crystal's net spin moment.", "By Löwdin's projections in the DFT code, Ir's d orbitals hold 7.04 electrons, and dxy + dx²−y² − (dxz + dyz)/2 − dz² is −0.16, with z along the axis of Vzz. These counts move charge from anions to cations, so they compare only between sites with like neighbours, and to about 0.03 electron. A positive imbalance makes Vzz more positive, but uneven p orbitals, which aren't counted, often outweigh it.", "The isomer shift is against Ir metal, from the density at the nucleus by a straight line that is fitted to the measured shifts of 7 sites. So few sites make the known error itself unsure, and five of them are complex ions, which we calculated in salts of our own choice.", "The remaining notes are on the crystal's structure and ground state.", "The magnetic order is undecided, since the lowest states are too close to rank with confidence.", "Spin–orbit coupling takes the ground state's density of states at the Fermi level from 0.31 to 0.37 per eV per atom."]}, "run_times": {"this_property": ["r²SCAN single point with electric field gradients (7 atoms, 3,969 k-points, spin-polarised): 5.0 min on 4 vCPUs (Intel Xeon).", "r²SCAN single point with electric field gradients on a coarser k-mesh as a check (7 atoms, 1,944 k-points, spin-polarised): 62 s on 4 vCPUs (Intel Xeon).", "r²SCAN single point (7 atoms, 1,600 k-points, spin-polarised): 47 s on 16 vCPUs (AMD EPYC).", "Together these used 37 vCPU-minutes."]}}